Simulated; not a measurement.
{"material": "amorphous Si₀.₈Ga₀.₂O₁.₆₃N₀.₁₈ on GaSb", "family": "amorphous insulators on silicon, germanium and other cubic channels", "design": {"channel": "GaSb", "host": "Si", "guest": "Ga", "share": 0.2, "nitrogen": 0.1}, "what": "one periodic stack of amorphous Si₀.₈Ga₀.₂O₁.₆₃N₀.₁₈ and GaSb(001), with two interfaces", "formula": "Ga61N13O116Sb40Si52", "method": "A stack is periodic, with two abrupt interfaces on GaSb(001), and has no native oxide, interlayer, hydrogen or fixed charge. Both of the channel's faces end in Ga. The insulator has just enough extra anions to take the electrons of the faces' cut bonds. The insulator was melted and quenched between the faces by the learned potential PET-MAD, with every mass set to 25 u, under restraints that keep the channel whole, its back bonds free of anions, the anions apart and the film unpolarised. Then r²SCAN relaxed it for up to about eight steps at one k-point, with the channel's inner planes held, and lined up the two sides by the potentials at their atoms. The insulator's edges are medians over 6 cells of the glass alone, which PET-MAD quenched and r²SCAN relaxed. They are from PBE0 with 1/ε∞ of exact exchange, in one snapshot of PET-MAD's zero-point and 300 K vibrations. The channel's edges are HSE06's at r²SCAN's lattice, with the valence edge raised as spin–orbit coupling raises r²SCAN's. The code is our DFT code, but for the channel's lattice and spin–orbit shift and the glass's ε∞, which are VASP's.", "check_against_measurements": {"summary": "This method failed its check, against internal photoemission from one group on 12 channels and photoemission from seven groups on silicon. Between channels, a change in the insulator's conduction edge over the channel's valence edge was 0.68 eV off (root mean square), where 0.5 was allowed and predicting no change gives 0.70. A change of insulator was 0.69 eV off for electrons, against 0.64, and 0.87 for holes, against 0.92. Without silica, both were about twice as far off as predicting no change. Against internal photoemission, the conduction edges of insulators other than silica lay 0.5 eV too low on silicon, on average, and 0.5 eV too high on germanium. Barriers for holes were 0.7 eV too high on average, and Al₂O₃'s and HfO₂'s on silicon 0.9 to 2.3 eV too high. Nine of the alloy channels weren't compared, SiGe among them. The channel's gap, which the barrier for electrons subtracts, is unchecked, as are the density, the permittivity and the bonds.", "properties": {}}, "caveats": ["The potential feels no long-range field, and it sets where the ions near the interface end up, and so the interface's dipole. Melting eight pairs again in r²SCAN moved their mean barriers by up to 0.7 eV, and the standard errors leave that out.", "A stack has a gap if r²SCAN gives it over 0.3 eV at its one k-point. The others are averaged in, and the mean is unsound if they are the majority.", "By our own rule, a cell is partly crystallised if its cations' strongest Bragg peak is over half a perfect crystal's. Glassy ones have 0.15 to 0.4 of it, and some lie between.", "The hybrid's gaps of these glasses can miss those of real films by about 2 eV either way. Silica's is 9.9 eV against a measured 8.9 (Afanas'ev and Stesmans, 2000)."], "this_stack": {"electron_barrier_ev": 3.566, "hole_barrier_ev": 3.657, "r2scan_gap_at_one_k_point_ev": 0.15}, "mean_of_all_stacks": {"electron_barrier_ev": 3.12, "hole_barrier_ev": 4.104, "percent_with_a_gap": 50.0}, "partly_crystallised": false, "strongest_bragg_peak_of_the_cations": 0.136, "mean_atom_of_the_channel_faces": {"bonds_to_insulator_anions": 1.812, "bonds_to_insulator_cations": 0.125, "bonds_along_the_face": 0.0, "share_with_under_four_bonds": 0.188}, "largest_force_left_ev_angstrom": 0.196, "quench_ps": 13.8, "structure_from_learned_potential": {"lattice_angstrom": [[12.272, 0.0, 0.0], [0.0, 12.272, 0.0], [0.0, 0.0, 35.163]], "sites_fractional": [["Ga", 0.013, 0.0507, 0.4418], ["Ga", 0.2906, 0.2717, 0.4278], ["Ga", 0.0225, 0.5042, 0.4482], ["Ga", 0.2003, 0.7184, 0.4309], ["Ga", 0.5133, 0.0015, 0.4324], ["Ga", 0.6994, 0.2142, 0.4364], ["Ga", 0.4699, 0.4993, 0.4325], ["Ga", 0.7371, 0.749, 0.4343], ["Sb", 0.1233, 0.3734, 0.3956], ["Sb", 0.3818, 0.118, 0.3888], ["Sb", 0.1109, 0.8887, 0.3973], ["Sb", 0.3561, 0.6253, 0.3874], ["Sb", 0.6177, 0.3772, 0.3942], ["Sb", 0.8636, 0.1283, 0.3947], ["Sb", 0.6251, 0.8717, 0.3877], ["Sb", 0.8743, 0.6139, 0.4002], ["Ga", 0.9947, 0.2493, 0.3507], ["Ga", 0.2447, 0.9938, 0.3497], ["Ga", 0.9951, 0.7503, 0.3527], ["Ga", 0.242, 0.4918, 0.3469], ["Ga", 0.5019, 0.2533, 0.3481], ["Ga", 0.7529, 0.0007, 0.3478], ["Ga", 0.494, 0.7456, 0.3474], ["Ga", 0.7494, 0.4971, 0.3511], ["Sb", 0.125, 0.125, 0.3054], ["Sb", 0.375, 0.375, 0.3054], ["Sb", 0.125, 0.625, 0.3054], ["Sb", 0.375, 0.875, 0.3054], ["Sb", 0.625, 0.125, 0.3054], ["Sb", 0.875, 0.375, 0.3054], ["Sb", 0.625, 0.625, 0.3054], ["Sb", 0.875, 0.875, 0.3054], ["Ga", 0.0, 0.0, 0.2618], ["Ga", 0.25, 0.25, 0.2618], ["Ga", 0.0, 0.5, 0.2618], ["Ga", 0.25, 0.75, 0.2618], ["Ga", 0.5, 0.0, 0.2618], ["Ga", 0.75, 0.25, 0.2618], ["Ga", 0.5, 0.5, 0.2618], ["Ga", 0.75, 0.75, 0.2618], ["Sb", 0.125, 0.375, 0.2181], ["Sb", 0.375, 0.125, 0.2181], ["Sb", 0.125, 0.875, 0.2181], ["Sb", 0.375, 0.625, 0.2181], ["Sb", 0.625, 0.375, 0.2181], ["Sb", 0.875, 0.125, 0.2181], ["Sb", 0.625, 0.875, 0.2181], ["Sb", 0.875, 0.625, 0.2181], ["Ga", 0.0, 0.25, 0.1745], ["Ga", 0.25, 0.0, 0.1745], ["Ga", 0.0, 0.75, 0.1745], ["Ga", 0.25, 0.5, 0.1745], ["Ga", 0.5, 0.25, 0.1745], ["Ga", 0.75, 0.0, 0.1745], ["Ga", 0.5, 0.75, 0.1745], ["Ga", 0.75, 0.5, 0.1745], ["Sb", 0.125, 0.125, 0.1309], ["Sb", 0.375, 0.375, 0.1309], ["Sb", 0.125, 0.625, 0.1309], ["Sb", 0.375, 0.875, 0.1309], ["Sb", 0.625, 0.125, 0.1309], ["Sb", 0.875, 0.375, 0.1309], ["Sb", 0.625, 0.625, 0.1309], ["Sb", 0.875, 0.875, 0.1309], ["Ga", 0.0145, 0.991, 0.0839], ["Ga", 0.2463, 0.2558, 0.0834], ["Ga", 0.0104, 0.4958, 0.0855], ["Ga", 0.2462, 0.753, 0.0854], ["Ga", 0.4986, 0.0021, 0.0883], ["Ga", 0.7613, 0.2406, 0.0904], ["Ga", 0.5017, 0.4952, 0.0874], ["Ga", 0.7566, 0.7453, 0.0907], ["Sb", 0.1376, 0.3945, 0.0328], ["Sb", 0.3854, 0.1315, 0.0431], ["Sb", 0.1328, 0.8701, 0.0345], ["Sb", 0.3724, 0.6214, 0.0443], ["Sb", 0.6379, 0.3655, 0.051], ["Sb", 0.8887, 0.1302, 0.0421], ["Sb", 0.6384, 0.8771, 0.0499], ["Sb", 0.8857, 0.6339, 0.0473], ["Ga", 0.9688, 0.2931, 0.9982], ["Ga", 0.3009, 0.9824, 0.9986], ["Ga", 0.9604, 0.7654, 0.9924], ["Ga", 0.2607, 0.5508, 0.9822], ["Ga", 0.5491, 0.2244, 0.004], ["Ga", 0.7245, 0.0337, 0.0096], ["Ga", 0.5115, 0.7522, 0.0114], ["Ga", 0.7615, 0.4952, 0.0117], ["O", 0.2214, 0.1964, 0.8118], ["O", 0.6775, 0.1391, 0.7534], ["Si", 0.0546, 0.4754, 0.8162], ["Si", 0.9834, 0.1651, 0.903], ["O", 0.7616, 0.3389, 0.7423], ["O", 0.9521, 0.9991, 0.4844], ["O", 0.3308, 0.0302, 0.7771], ["O", 0.239, 0.3875, 0.7056], ["Si", 0.8604, 0.7908, 0.5447], ["Si", 0.2198, 0.7186, 0.7324], ["Si", 0.8452, 0.1304, 0.8298], ["O", 0.9159, 0.8931, 0.9686], ["O", 0.4763, 0.4648, 0.8401], ["Si", 0.7595, 0.3354, 0.6962], ["Si", 0.7439, 0.8076, 0.669], ["O", 0.5358, 0.8882, 0.7277], ["Si", 0.4687, 0.4168, 0.9439], ["O", 0.3724, 0.0163, 0.5544], ["Ga", 0.6554, 0.0537, 0.5095], ["Si", 0.249, 0.1337, 0.7726], ["Si", 0.7688, 0.2582, 0.5201], ["Si", 0.0924, 0.8333, 0.7945], ["O", 0.6865, 0.7883, 0.4787], ["O", 0.1666, 0.9478, 0.5719], ["O", 0.6558, 0.5806, 0.9901], ["O", 0.5894, 0.5453, 0.6944], ["O", 0.7232, 0.6446, 0.9229], ["Si", 0.1386, 0.419, 0.5254], ["Si", 0.1317, 0.209, 0.6424], ["Ga", 0.5893, 0.558, 0.8477], ["O", 0.7287, 0.348, 0.9267], ["O", 0.0893, 0.5435, 0.6366], ["Si", 0.6492, 0.833, 0.7428], ["Si", 0.373, 0.8273, 0.4869], ["Si", 0.8574, 0.6265, 0.9199], ["Si", 0.3771, 0.0221, 0.913], ["O", 0.8591, 0.2564, 0.6841], ["O", 0.517, 0.9668, 0.604], ["O", 0.3186, 0.7386, 0.4606], ["Si", 0.7069, 0.3453, 0.8805], ["O", 0.2423, 0.4535, 0.5009], ["O", 0.4334, 0.2417, 0.8364], ["Si", 0.4258, 0.8311, 0.7084], ["O", 0.1648, 0.463, 0.57], ["N", 0.1976, 0.745, 0.8777], ["Si", 0.2347, 0.6236, 0.8553], ["Si", 0.536, 0.9492, 0.6496], ["O", 0.1055, 0.3313, 0.6274], ["O", 0.1312, 0.0964, 0.7569], ["Si", 0.5004, 0.8111, 0.8359], ["O", 0.1272, 0.5564, 0.8422], ["Si", 0.7118, 0.9116, 0.8251], ["O", 0.3174, 0.6249, 0.818], ["O", 0.9358, 0.1023, 0.7318], ["Si", 0.5369, 0.6263, 0.7263], ["Si", 0.1698, 0.1914, 0.4958], ["Si", 0.3271, 0.8973, 0.7803], ["O", 0.7581, 0.0324, 0.83], ["Si", 0.1469, 0.6648, 0.6466], ["O", 0.7395, 0.7427, 0.5585], ["O", 0.4253, 0.8947, 0.6674], ["O", 0.0087, 0.9578, 0.621], ["N", 0.1034, 0.1895, 0.8799], ["O", 0.1977, 0.0807, 0.5177], ["O", 0.0703, 0.3471, 0.8264], ["N", 0.222, 0.8688, 0.8125], ["O", 0.8961, 0.6822, 0.8802], ["Si", 0.1625, 0.2679, 0.8455], ["O", 0.9227, 0.6647, 0.9564], ["Si", 0.352, 0.5552, 0.7794], ["Si", 0.2683, 0.8562, 0.8591], ["Ga", 0.4609, 0.3515, 0.8026], ["O", 0.2852, 0.2407, 0.4802], ["O", 0.9826, 0.0607, 0.5559], ["O", 0.6149, 0.0905, 0.4598], ["Si", 0.0702, 0.026, 0.5887], ["O", 0.8644, 0.4025, 0.9803], ["Si", 0.1934, 0.7448, 0.9271], ["O", 0.446, 0.1291, 0.9001], ["Si", 0.8499, 0.4675, 0.8613], ["N", 0.1851, 0.6895, 0.6894], ["O", 0.7452, 0.8561, 0.7118], ["O", 0.4678, 0.9305, 0.923], ["O", 0.2753, 0.6052, 0.7475], ["O", 0.632, 0.7021, 0.7452], ["O", 0.2494, 0.3428, 0.866], ["O", 0.8782, 0.3221, 0.5322], ["Si", 0.8934, 0.0279, 0.5239], ["Si", 0.9163, 0.7968, 0.8588], ["Si", 0.8571, 0.3775, 0.9337], ["N", 0.7072, 0.4725, 0.8576], ["Si", 0.4358, 0.8257, 0.9486], ["O", 0.314, 0.7862, 0.9392], ["O", 0.0941, 0.6381, 0.4572], ["Si", 0.6892, 0.5558, 0.6636], ["O", 0.6165, 0.2533, 0.8739], ["Si", 0.7004, 0.259, 0.7731], ["O", 0.7672, 0.4526, 0.6752], ["Ga", 0.6223, 0.7783, 0.5242], ["O", 0.1197, 0.7457, 0.762], ["Ga", 0.1649, 0.0653, 0.903], ["O", 0.6508, 0.2666, 0.6827], ["Si", 0.4652, 0.612, 0.5219], ["O", 0.462, 0.7483, 0.5115], ["O", 0.2975, 0.0516, 0.9498], ["O", 0.5905, 0.3221, 0.7828], ["Si", 0.4993, 0.0055, 0.562], ["N", 0.3121, 0.8323, 0.7371], ["N", 0.0293, 0.0533, 0.929], ["O", 0.4776, 0.5711, 0.7628], ["O", 0.4449, 0.8526, 0.7962], ["O", 0.8071, 0.5255, 0.5431], ["O", 0.0975, 0.1661, 0.4584], ["Si", 0.5454, 0.2589, 0.5592], ["O", 0.6351, 0.8598, 0.6497], ["O", 0.4569, 0.7039, 0.7017], ["O", 0.3046, 0.2096, 0.7401], ["Si", 0.3055, 0.2743, 0.699], ["O", 0.6893, 0.8884, 0.7809], ["O", 0.6695, 0.2943, 0.5488], ["Si", 0.9938, 0.9197, 0.9322], ["O", 0.2775, 0.8769, 0.5131], ["O", 0.1308, 0.1325, 0.6049], ["O", 0.4165, 0.8765, 0.9924], ["O", 0.0474, 0.7503, 0.6391], ["O", 0.3775, 0.5793, 0.5524], ["O", 0.5265, 0.3282, 0.9689], ["O", 0.4279, 0.2914, 0.6844], ["N", 0.563, 0.0767, 0.6659], ["Si", 0.9668, 0.208, 0.7053], ["O", 0.8822, 0.139, 0.8745], ["O", 0.8384, 0.3336, 0.8683], ["O", 0.5189, 0.2617, 0.6033], ["O", 0.8506, 0.8463, 0.6467], ["Ga", 0.5225, 0.2256, 0.6528], ["N", 0.275, 0.9794, 0.8824], ["O", 0.6627, 0.5477, 0.6182], ["O", 0.5816, 0.9323, 0.5332], ["O", 0.1195, 0.2872, 0.5235], ["O", 0.7347, 0.2939, 0.4776], ["Si", 0.9626, 0.8346, 0.6234], ["O", 0.1029, 0.8397, 0.9386], ["O", 0.0199, 0.9283, 0.7739], ["O", 0.8273, 0.916, 0.5349], ["O", 0.8024, 0.8255, 0.8387], ["O", 0.918, 0.7263, 0.5103], ["Si", 0.9098, 0.4463, 0.5431], ["O", 0.4578, 0.3174, 0.5326], ["N", 0.5315, 0.7303, 0.9574], ["O", 0.3958, 0.8148, 0.8635], ["O", 0.5965, 0.8974, 0.8471], ["O", 0.1722, 0.6364, 0.9527], ["O", 0.5592, 0.6934, 0.8358], ["O", 0.4441, 0.3471, 0.9032], ["O", 0.9429, 0.2679, 0.9344], ["O", 0.9381, 0.7886, 0.5809], ["O", 0.5888, 0.6244, 0.5389], ["Si", 0.6147, 0.6211, 0.9489], ["Ga", 0.6367, 0.1229, 0.7067], ["O", 0.7803, 0.2307, 0.8088], ["O", 0.3524, 0.4583, 0.9581], ["O", 0.159, 0.6906, 0.5365], ["O", 0.7443, 0.6754, 0.6692], ["N", 0.8887, 0.4931, 0.9083], ["O", 0.0813, 0.4943, 0.772], ["Ga", 0.0462, 0.652, 0.5095], ["O", 0.0245, 0.3017, 0.7295], ["O", 0.6349, 0.1181, 0.9836], ["O", 0.552, 0.1228, 0.5468], ["Ga", 0.244, 0.62, 0.5686], ["O", 0.9559, 0.107, 0.8061], ["Ga", 0.3554, 0.4373, 0.8711], ["O", 0.0391, 0.1638, 0.6702], ["Ga", 0.127, 0.403, 0.7367], ["Si", 0.0792, 0.4451, 0.6078], ["Si", 0.2528, 0.98, 0.5397], ["O", 0.4407, 0.9245, 0.4682], ["O", 0.2437, 0.672, 0.6152], ["Ga", 0.7056, 0.592, 0.5722], ["O", 0.4641, 0.5285, 0.4859], ["O", 0.9638, 0.443, 0.5852], ["Ga", 0.3714, 0.3772, 0.497], ["O", 0.2462, 0.205, 0.6646], ["O", 0.5453, 0.5194, 0.9287], ["Si", 0.4848, 0.236, 0.8777], ["N", 0.0171, 0.487, 0.5101], ["O", 0.9262, 0.5022, 0.8265], ["Si", 0.0091, 0.0579, 0.7674], ["O", 0.3033, 0.563, 0.8882], ["N", 0.7877, 0.1194, 0.5208], ["O", 0.3969, 0.3712, 0.4441], ["O", 0.3404, 0.4235, 0.7843], ["O", 0.9427, 0.8871, 0.891], ["O", 0.0129, 0.7871, 0.8278]]}, "structure_after_r2scan": {"lattice_angstrom": [[12.272, 0.0, 0.0], [0.0, 12.272, 0.0], [0.0, 0.0, 35.163]], "sites_fractional": [["Ga", 0.0086, 0.0488, 0.4431], ["Ga", 0.2869, 0.27, 0.4282], ["Ga", 0.0169, 0.5036, 0.4476], ["Ga", 0.1981, 0.7164, 0.4298], ["Ga", 0.5139, 0.0004, 0.4329], ["Ga", 0.6982, 0.2131, 0.4375], ["Ga", 0.4624, 0.5018, 0.4335], ["Ga", 0.7325, 0.7432, 0.4346], ["Sb", 0.1213, 0.3726, 0.3965], ["Sb", 0.3811, 0.1179, 0.3898], ["Sb", 0.1083, 0.8893, 0.3985], ["Sb", 0.3517, 0.6238, 0.3864], ["Sb", 0.6138, 0.3773, 0.396], ["Sb", 0.8605, 0.1275, 0.3956], ["Sb", 0.6252, 0.8711, 0.388], ["Sb", 0.8713, 0.6107, 0.4004], ["Ga", 0.9934, 0.2482, 0.3511], ["Ga", 0.2436, 0.9931, 0.3502], ["Ga", 0.9943, 0.7511, 0.3531], ["Ga", 0.2389, 0.4881, 0.3466], ["Ga", 0.5005, 0.2527, 0.3485], ["Ga", 0.7526, 0.0, 0.3478], ["Ga", 0.4931, 0.7451, 0.3477], ["Ga", 0.7466, 0.4946, 0.3512], ["Sb", 0.125, 0.125, 0.3054], ["Sb", 0.375, 0.375, 0.3054], ["Sb", 0.125, 0.625, 0.3054], ["Sb", 0.375, 0.875, 0.3054], ["Sb", 0.625, 0.125, 0.3054], ["Sb", 0.875, 0.375, 0.3054], ["Sb", 0.625, 0.625, 0.3054], ["Sb", 0.875, 0.875, 0.3054], ["Ga", 0.0, 0.0, 0.2618], ["Ga", 0.25, 0.25, 0.2618], ["Ga", 0.0, 0.5, 0.2618], ["Ga", 0.25, 0.75, 0.2618], ["Ga", 0.5, 0.0, 0.2618], ["Ga", 0.75, 0.25, 0.2618], ["Ga", 0.5, 0.5, 0.2618], ["Ga", 0.75, 0.75, 0.2618], ["Sb", 0.125, 0.375, 0.2181], ["Sb", 0.375, 0.125, 0.2181], ["Sb", 0.125, 0.875, 0.2181], ["Sb", 0.375, 0.625, 0.2181], ["Sb", 0.625, 0.375, 0.2181], ["Sb", 0.875, 0.125, 0.2181], ["Sb", 0.625, 0.875, 0.2181], ["Sb", 0.875, 0.625, 0.2181], ["Ga", 0.0, 0.25, 0.1745], ["Ga", 0.25, 0.0, 0.1745], ["Ga", 0.0, 0.75, 0.1745], ["Ga", 0.25, 0.5, 0.1745], ["Ga", 0.5, 0.25, 0.1745], ["Ga", 0.75, 0.0, 0.1745], ["Ga", 0.5, 0.75, 0.1745], ["Ga", 0.75, 0.5, 0.1745], ["Sb", 0.125, 0.125, 0.1309], ["Sb", 0.375, 0.375, 0.1309], ["Sb", 0.125, 0.625, 0.1309], ["Sb", 0.375, 0.875, 0.1309], ["Sb", 0.625, 0.125, 0.1309], ["Sb", 0.875, 0.375, 0.1309], ["Sb", 0.625, 0.625, 0.1309], ["Sb", 0.875, 0.875, 0.1309], ["Ga", 0.0135, 0.9914, 0.0836], ["Ga", 0.2457, 0.2556, 0.0833], ["Ga", 0.0071, 0.498, 0.0852], ["Ga", 0.2453, 0.753, 0.0851], ["Ga", 0.4975, 0.0027, 0.0882], ["Ga", 0.7612, 0.2413, 0.0898], ["Ga", 0.4998, 0.4963, 0.0871], ["Ga", 0.7562, 0.7459, 0.0898], ["Sb", 0.1323, 0.3953, 0.0321], ["Sb", 0.3823, 0.131, 0.0431], ["Sb", 0.1291, 0.8687, 0.034], ["Sb", 0.3678, 0.6192, 0.0435], ["Sb", 0.6352, 0.3658, 0.0508], ["Sb", 0.8865, 0.1299, 0.0406], ["Sb", 0.635, 0.8763, 0.0488], ["Sb", 0.8826, 0.6325, 0.0456], ["Ga", 0.9614, 0.2966, 0.9981], ["Ga", 0.296, 0.9816, 0.9988], ["Ga", 0.958, 0.7659, 0.9907], ["Ga", 0.2481, 0.5503, 0.982], ["Ga", 0.5417, 0.2283, 0.0042], ["Ga", 0.7181, 0.037, 0.0098], ["Ga", 0.5038, 0.753, 0.0116], ["Ga", 0.7557, 0.4951, 0.0105], ["O", 0.2117, 0.1965, 0.8101], ["O", 0.6603, 0.142, 0.753], ["Si", 0.0386, 0.477, 0.8128], ["Si", 0.9684, 0.1644, 0.9], ["O", 0.7453, 0.3415, 0.7413], ["O", 0.961, 0.0092, 0.4893], ["O", 0.3144, 0.0298, 0.7741], ["O", 0.2206, 0.3887, 0.7047], ["Si", 0.849, 0.7876, 0.5408], ["Si", 0.1972, 0.7184, 0.7303], ["Si", 0.8297, 0.1314, 0.8273], ["O", 0.912, 0.8963, 0.9694], ["O", 0.4638, 0.4647, 0.8399], ["Si", 0.7376, 0.3366, 0.6952], ["Si", 0.7251, 0.8081, 0.6649], ["O", 0.5184, 0.8864, 0.7255], ["Si", 0.4548, 0.4173, 0.9433], ["O", 0.3618, 0.9966, 0.5494], ["Ga", 0.6524, 0.0503, 0.5106], ["Si", 0.2353, 0.1355, 0.7701], ["Si", 0.7645, 0.2553, 0.5217], ["Si", 0.0789, 0.8362, 0.794], ["O", 0.6623, 0.7736, 0.4766], ["O", 0.1564, 0.9309, 0.5667], ["O", 0.6478, 0.5781, 0.9894], ["O", 0.5705, 0.5439, 0.6912], ["O", 0.7112, 0.6437, 0.9221], ["Si", 0.1281, 0.4197, 0.524], ["Si", 0.1105, 0.1957, 0.6397], ["Ga", 0.577, 0.5579, 0.8455], ["O", 0.7176, 0.3485, 0.927], ["O", 0.0892, 0.5154, 0.6412], ["Si", 0.633, 0.8309, 0.7393], ["Si", 0.3648, 0.8291, 0.4843], ["Si", 0.8452, 0.6271, 0.9187], ["Si", 0.3654, 0.0212, 0.9133], ["O", 0.8292, 0.2486, 0.6825], ["O", 0.4974, 0.9778, 0.6033], ["O", 0.3232, 0.7367, 0.4565], ["Si", 0.6935, 0.3464, 0.8806], ["O", 0.2321, 0.4546, 0.5], ["O", 0.4204, 0.245, 0.836], ["Si", 0.4071, 0.8308, 0.706], ["O", 0.1533, 0.4611, 0.569], ["N", 0.1873, 0.7438, 0.8767], ["Si", 0.2208, 0.6232, 0.8528], ["Si", 0.5176, 0.9526, 0.6483], ["O", 0.0867, 0.3107, 0.6182], ["O", 0.1156, 0.1039, 0.7547], ["Si", 0.4869, 0.8112, 0.8331], ["O", 0.1129, 0.5584, 0.8382], ["Si", 0.6979, 0.9111, 0.8218], ["O", 0.3043, 0.6279, 0.8159], ["O", 0.9198, 0.102, 0.7297], ["Si", 0.5184, 0.6257, 0.7229], ["Si", 0.1633, 0.1929, 0.4952], ["Si", 0.3112, 0.897, 0.7781], ["O", 0.7443, 0.0322, 0.8257], ["Si", 0.1159, 0.6505, 0.6477], ["O", 0.7304, 0.7391, 0.5561], ["O", 0.4071, 0.8964, 0.6655], ["O", 0.0237, 0.9189, 0.6244], ["N", 0.0857, 0.1881, 0.8752], ["O", 0.1874, 0.0873, 0.5203], ["O", 0.0603, 0.3496, 0.8226], ["N", 0.2088, 0.8706, 0.8117], ["O", 0.8806, 0.6821, 0.8785], ["Si", 0.1491, 0.2689, 0.8424], ["O", 0.908, 0.6686, 0.9554], ["Si", 0.3337, 0.5571, 0.7768], ["Si", 0.2573, 0.8555, 0.8579], ["Ga", 0.4454, 0.3543, 0.8015], ["O", 0.2802, 0.2415, 0.4808], ["O", 0.9628, 0.0348, 0.5638], ["O", 0.6158, 0.0881, 0.4606], ["Si", 0.0648, 0.9979, 0.5907], ["O", 0.8582, 0.401, 0.9791], ["Si", 0.1838, 0.7444, 0.9261], ["O", 0.4323, 0.1288, 0.8993], ["Si", 0.8364, 0.468, 0.8605], ["N", 0.1516, 0.6976, 0.6882], ["O", 0.7276, 0.8556, 0.708], ["O", 0.4568, 0.9289, 0.9224], ["O", 0.254, 0.6044, 0.7453], ["O", 0.6145, 0.7003, 0.7418], ["O", 0.234, 0.3392, 0.866], ["O", 0.8712, 0.3213, 0.5352], ["Si", 0.8865, 0.023, 0.5263], ["Si", 0.9011, 0.7984, 0.8581], ["Si", 0.8477, 0.3762, 0.932], ["N", 0.6939, 0.4733, 0.8577], ["Si", 0.4263, 0.8245, 0.9483], ["O", 0.3042, 0.7846, 0.9393], ["O", 0.0894, 0.6371, 0.4556], ["Si", 0.6719, 0.5547, 0.6611], ["O", 0.6034, 0.2537, 0.8746], ["Si", 0.6847, 0.2619, 0.7722], ["O", 0.7506, 0.4533, 0.6742], ["Ga", 0.6087, 0.7767, 0.5238], ["O", 0.1033, 0.7453, 0.7626], ["Ga", 0.1488, 0.0648, 0.8968], ["O", 0.6242, 0.273, 0.6837], ["Si", 0.4473, 0.6159, 0.5234], ["O", 0.4427, 0.7529, 0.5141], ["O", 0.2942, 0.0504, 0.9515], ["O", 0.576, 0.3262, 0.7825], ["Si", 0.4868, 0.003, 0.5599], ["N", 0.2943, 0.8305, 0.7353], ["N", 0.0184, 0.0534, 0.9258], ["O", 0.4586, 0.5712, 0.7595], ["O", 0.4293, 0.8537, 0.7942], ["O", 0.794, 0.5234, 0.5409], ["O", 0.098, 0.1643, 0.4565], ["Si", 0.5348, 0.2564, 0.5576], ["O", 0.6158, 0.8622, 0.6466], ["O", 0.4384, 0.7041, 0.6985], ["O", 0.2927, 0.2122, 0.7384], ["Si", 0.284, 0.2749, 0.6972], ["O", 0.6755, 0.8828, 0.7779], ["O", 0.6598, 0.2893, 0.548], ["Si", 0.984, 0.9201, 0.9314], ["O", 0.2561, 0.8845, 0.5021], ["O", 0.1258, 0.1043, 0.6071], ["O", 0.4087, 0.8745, 0.9925], ["O", 0.9935, 0.6999, 0.6366], ["O", 0.3627, 0.5813, 0.5548], ["O", 0.5118, 0.3321, 0.9699], ["O", 0.4023, 0.2921, 0.6793], ["N", 0.5444, 0.0784, 0.6662], ["Si", 0.9426, 0.205, 0.701], ["O", 0.8653, 0.1373, 0.8723], ["O", 0.8252, 0.334, 0.8685], ["O", 0.5066, 0.2571, 0.6015], ["O", 0.8306, 0.8449, 0.6412], ["Ga", 0.504, 0.225, 0.6512], ["N", 0.2633, 0.9772, 0.8828], ["O", 0.6483, 0.5432, 0.6157], ["O", 0.5773, 0.9296, 0.5345], ["O", 0.1085, 0.2885, 0.5216], ["O", 0.7384, 0.2908, 0.4784], ["Si", 0.9459, 0.8123, 0.6217], ["O", 0.0929, 0.8394, 0.9375], ["O", 0.0092, 0.9327, 0.7731], ["O", 0.8132, 0.9101, 0.5282], ["O", 0.7887, 0.8276, 0.8372], ["O", 0.9073, 0.7224, 0.5066], ["Si", 0.8998, 0.4483, 0.5424], ["O", 0.45, 0.321, 0.5318], ["N", 0.5224, 0.7295, 0.9576], ["O", 0.3847, 0.8148, 0.8619], ["O", 0.5831, 0.8977, 0.8442], ["O", 0.1602, 0.6385, 0.9531], ["O", 0.5458, 0.6933, 0.8332], ["O", 0.4296, 0.3467, 0.903], ["O", 0.9313, 0.266, 0.932], ["O", 0.9292, 0.7918, 0.5763], ["O", 0.5718, 0.6269, 0.5399], ["Si", 0.6042, 0.6196, 0.9485], ["Ga", 0.6173, 0.1274, 0.7064], ["O", 0.7647, 0.2341, 0.808], ["O", 0.3385, 0.4595, 0.9572], ["O", 0.1553, 0.6891, 0.5323], ["O", 0.7228, 0.6762, 0.6659], ["N", 0.8776, 0.494, 0.9075], ["O", 0.0557, 0.4946, 0.768], ["Ga", 0.0382, 0.6526, 0.5073], ["O", 0.0024, 0.3037, 0.7221], ["O", 0.6266, 0.1206, 0.9848], ["O", 0.5367, 0.1207, 0.544], ["Ga", 0.2261, 0.6193, 0.5689], ["O", 0.9414, 0.1117, 0.8037], ["Ga", 0.3404, 0.4343, 0.8693], ["O", 0.0075, 0.1588, 0.6646], ["Ga", 0.1013, 0.4065, 0.7318], ["Si", 0.0687, 0.4353, 0.6066], ["Si", 0.2384, 0.9746, 0.5349], ["O", 0.4428, 0.9235, 0.4691], ["O", 0.2046, 0.6734, 0.6143], ["Ga", 0.693, 0.5896, 0.5701], ["O", 0.4481, 0.5323, 0.4872], ["O", 0.9534, 0.455, 0.5847], ["Ga", 0.3623, 0.3804, 0.4967], ["O", 0.2162, 0.2013, 0.6664], ["O", 0.5325, 0.5193, 0.9288], ["Si", 0.4714, 0.2364, 0.8772], ["N", 0.0068, 0.4874, 0.5088], ["O", 0.9115, 0.501, 0.8254], ["Si", 0.995, 0.0614, 0.7652], ["O", 0.2856, 0.5592, 0.8859], ["N", 0.7825, 0.1165, 0.5242], ["O", 0.391, 0.3727, 0.4442], ["O", 0.3237, 0.4264, 0.7846], ["O", 0.9255, 0.8841, 0.8919], ["O", 0.0001, 0.7936, 0.8281]]}, "definitions": "The barrier for holes is the channel's valence edge less the insulator's, and that for electrons is the insulator's conduction edge less the channel's. By our own rule, the glass's valence edge passes over one filled level for every 20 anions, which in oxides usually puts it 0.2 to 0.7 eV under the highest, and with nitrogen can put it further. Its conduction edge passes over up to as many empty levels that are spread over fewer than ten atoms.", "run_times": ["r²SCAN and HSE06 on the channel's crystal in our DFT code (8 atoms): 64 s on 16 vCPUs (AMD EPYC).", "melt, quench and vibrations of the glass with PET-MAD, 6 runs (118 atoms): 3,017 to 3,439 s each on 4 vCPUs (AMD EPYC).", "r²SCAN relaxation of the glass in our DFT code, 6 runs (118 atoms): 112 to 218 s each on 16 vCPUs (AMD EPYC).", "levels of the glass in our DFT code, once with HSE06 and twice with dielectric-dependent PBE0, 6 runs (118 atoms): 243 to 452 s each on 16 vCPUs (AMD EPYC, Intel Xeon).", "melt and quench of the insulator on the channel with PET-MAD, 10 runs (282 atoms): 706 to 1,821 s each on 16 vCPUs (AMD EPYC, Intel Xeon).", "r²SCAN relaxation of the stack in our DFT code, 10 runs (282 atoms): 394 to 677 s each on 16 vCPUs (AMD EPYC, Intel Xeon)."]}